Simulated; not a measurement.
{"material": "amorphous Hf₂Si₂O₅N₂", "defect": "S in place of O", "method": "These results are calculated by density functional theory, in the hybrid HSE06 unless a key names another functional. The film is modelled by 6 periodic cells, with no surface, which were chosen from 12 for a low energy, a wide gap and few dangling bonds. First the learned potential PET-MAD-S 1.6 quenched them from the melt at about 70 K/ps, with springs to keep hot anions from pairing. r²SCAN then aged each by keeping whichever of over 100 local disturbances lowered it, and r²SCAN+rVV10 relaxed it to zero stress. Plain r²SCAN then relaxed its atoms once more. Each site is a random O atom of a cell. The film only relaxes about the defect, and isn't melted or annealed with it, so an impurity that was there during growth may be bonded otherwise. Our plane-wave PAW DFT code relaxed each charge at fixed volume and spin, first in r²SCAN (500 eV) from distorted starts and from the neighbouring charges' structures, and then in HSE06 (450 eV) from the best of those, at Γ. Spin–orbit coupling and zero-point motion are left out. Charged cells have Kumagai and Oba's correction, and vertical levels that of Gake et al., both in our own code, with the film's dielectric constants from perturbation theory in r²SCAN, at Γ in one to three of its cells.", "known_error": "In our tests, mostly on vacancies, H and main-group guests in oxides and nitrides, a site's thermodynamic level in HSE06 moved by 0.05 eV in VASP at the same structures (root mean square), by 0.2 in a cell four times as large, and by 0.2 with 60% more starts, which moved a mean of six sites by 0.1. Most hardly moved, and a few by 1 eV or more. Those starts moved HSE06's vertical levels by 0.4 eV, and formation energies in both HSE06 and r²SCAN by 0.2, apart from two sites in Si₃N₄. Where we compared them, HSE06's gaps of such cells lay from about 1.5 eV under measured ones (SiO₂ and AlN) to about 1 over (Nb₂O₅), so whether a level near an edge is in a real film's gap isn't settled.", "check_against_measurements": "We found no measured level of an identified defect in an amorphous nitride. In HSE06, eleven vertical levels in amorphous oxides were 0.9 eV from measured absorption, photoemission and detrapping energies (root mean square), which misses our bar of 0.6, though an absorption also has the attraction that these leave out. The error in a change was 1.2 eV, against 2.1 for predicting none. HSE06's thermodynamic levels in two silicate glasses failed against redox potentials in melts: under 80% of pairs were in order, and changes were worse than predicting none. A melt compensates each charge and these cells don't, and the errors follow the defect's charge, by about 1 eV for each unit.", "definitions": "A level is the Fermi level at which two relaxed charges are equal in energy, whatever barrier lies between them. A vertical level keeps the atoms of its first charge, and has no attraction between electron and hole. Each method's edges are its own highest filled and lowest empty levels of the same cell with nothing added. They can be tail states, and they and the film's own traps can lie on the miscoordinated atoms that a fast quench leaves. U is the level at which a charge gains an electron less that at which it loses one. It is given only at sites where every carrier is on or beside the defect, so its mean needn't be the difference of the mean levels. A carrier counts as spread if under about half of it lies in a sphere of 15 atoms' volume. So small a cell can't hold a shallow, hydrogen-like state. A state with no unpaired electron is spin-restricted. Each method has its own state of each charge, which is the lowest that it found, except that one with a spread carrier has to be 0.7 eV lower to count, and one with a carrier trapped elsewhere 0.5 eV. Charges that weren't tried can be lower, as the film itself can trap further carriers. A bond is any contact within 0.45 Å of the covalent radii's sum that no third atom bridges at over 80°. Formation energies have the Fermi level at the method's own valence edge, and exchange atoms with orthorhombic S₈ and O₂ molecules. They leave out what the glass itself gained, where undoing the defect shows a gain. An atom's spin or share is that in its Voronoi cell.", "charges_tried": ["+2", "+1", "0", "−1"], "site": "3 of 6", "place_angstrom": [7.12, 5.39, 10.91], "bonds_of_the_O_that_was_there_in_r2scan": "Si at 1.67, Si at 1.69, Hf at 2.29 Å", "the_host_cells_atoms_by_number_of_bonds_in_r2scan": {"Hf": {"5": 3, "6": 10, "7": 6, "8": 1}, "N": {"3": 8, "4": 12}, "O": {"2": 19, "3": 29, "4": 2}, "Si": {"4": 20}}, "structure_before_relaxing_made_from_the_r2scan_host": {"lattice_angstrom": [[11.173, -0.176, -0.069], [-0.179, 10.905, -0.076], [-0.07, -0.076, 11.481]], "positions_angstrom": {"Hf1": [9.82, 8.28, 0.69], "Hf2": [6.39, 10.63, 3.7], "Hf3": [3.21, 0.43, 2.74], "Hf4": [1.34, 8.07, 3.59], "Hf5": [1.79, 8.19, 10.33], "Hf6": [5.56, 7.29, 6.98], "Hf7": [5.02, 3.92, 2.46], "Hf8": [0.6, 6.17, 7.95], "Hf9": [10.5, 5.46, 2.31], "Hf10": [8.42, 5.91, 7.16], "Hf11": [3.77, 10.14, 5.66], "Hf12": [1.84, 3.45, 2.27], "Hf13": [9.34, 8.34, 8.86], "Hf14": [0.58, 10.73, 4.97], "Hf15": [7.4, 6.37, 3.82], "Hf16": [4.96, 10.08, 8.61], "Hf17": [9.96, 3.58, 8.81], "Hf18": [3.8, 6.68, 1.12], "Hf19": [6.39, 7.44, 10.22], "Hf20": [0.14, 4.32, 5.33], "N21": [3.0, 10.17, 9.88], "N22": [1.26, 10.11, 2.89], "N23": [10.41, 0.23, 6.31], "N24": [4.33, 10.01, 3.67], "N25": [6.77, 5.69, 5.77], "N26": [5.77, 7.52, 0.62], "N27": [3.21, 7.57, 2.92], "N28": [-0.15, 3.75, 3.24], "N29": [8.05, 8.77, 10.76], "N30": [10.16, 4.67, 6.95], "N31": [0.41, 4.94, 9.56], "N32": [5.6, 9.84, 10.6], "N33": [5.9, 3.23, 7.0], "N34": [0.13, 6.4, 4.53], "N35": [2.65, 0.86, 4.87], "N36": [6.21, 8.26, 3.45], "N37": [6.58, 3.26, 1.05], "N38": [10.32, 7.41, 7.2], "N39": [2.17, 6.42, 11.23], "N40": [5.38, 3.5, 9.83], "O41": [4.33, 7.89, 5.35], "O42": [5.39, 3.59, 4.41], "O43": [4.85, 5.0, 0.46], "O44": [5.8, 5.7, 2.91], "O45": [6.05, 0.85, 8.27], "O46": [3.55, 0.02, 7.58], "O47": [10.53, 1.79, 8.65], "O48": [4.35, 5.33, 6.32], "O49": [3.27, 4.53, 8.61], "O50": [9.33, 2.32, 4.76], "O51": [8.28, 7.71, 2.04], "O52": [7.72, 0.86, 0.13], "O53": [3.26, 2.95, 6.56], "O54": [5.73, 0.74, 5.55], "O55": [3.17, 4.92, 2.18], "O56": [9.19, 3.77, 10.67], "O57": [1.89, 7.54, 8.53], "O58": [3.61, 2.39, 2.49], "O59": [2.57, 3.73, 10.94], "O60": [8.31, -0.14, 4.65], "O61": [9.6, 10.22, 8.66], "O62": [3.36, 8.66, 0.29], "O63": [2.17, 3.65, 4.31], "O64": [8.97, 2.17, 2.0], "O65": [6.62, 1.28, 2.65], "O66": [8.96, 6.23, 9.4], "O67": [0.69, 4.64, 0.92], "O68": [8.75, 5.17, 3.04], "O69": [10.76, 0.79, 3.36], "O70": [9.62, 6.13, 0.47], "O71": [10.89, 8.16, 10.39], "O72": [1.35, 1.44, 1.63], "O73": [0.79, 2.49, 5.97], "O74": [1.96, 9.22, 5.37], "O75": [1.73, 5.15, 6.59], "O76": [4.94, 7.91, 8.85], "O77": [6.12, 5.7, 8.39], "O78": [7.99, 1.48, 6.75], "O79": [5.44, 9.36, 6.83], "O80": [8.77, 7.02, 5.28], "O81": [7.54, 7.78, 7.85], "O82": [10.33, 10.18, 1.06], "O83": [6.92, 9.84, 1.54], "O84": [10.72, 8.76, 4.64], "O85": [3.07, 1.92, 9.27], "O86": [7.95, 4.03, 8.35], "O87": [1.12, 0.15, 8.35], "O88": [0.06, 7.61, 2.02], "O89": [4.17, 0.23, 1.01], "Si90": [2.61, 0.43, 8.86], "Si91": [5.66, 4.38, 5.75], "Si92": [6.31, 4.06, 8.46], "Si93": [2.3, 2.42, 5.38], "Si94": [6.02, 4.16, 11.29], "Si95": [10.72, 0.36, 7.96], "Si96": [0.38, 0.22, 2.14], "Si97": [9.03, 0.92, 5.64], "Si98": [1.39, 4.95, 10.96], "Si99": [10.34, 7.39, 5.42], "Si100": [8.78, 5.3, 10.76], "Si101": [3.14, 4.48, 7.02], "Si102": [9.96, 2.28, 3.25], "Si103": [7.15, 10.2, -0.09], "Si104": [4.07, 10.05, -0.21], "Si105": [6.72, 8.21, 1.81], "Si106": [4.5, 8.25, 3.76], "Si107": [7.47, 1.9, 1.4], "Si108": [3.61, 3.38, 9.73], "Si109": [6.37, 1.56, 6.84], "S110": [7.12, 5.39, 10.91]}}, "gap_in_hse06_ev": 4.3, "gap_in_r2scan_ev": 3.34, "levels": [{"charges": "+2/+1", "above_valence_edge_in_hse06_ev": 2.31, "below_conduction_edge_in_hse06_ev": 1.99, "above_valence_edge_in_r2scan_ev": 1.51}, {"charges": "+1/0", "above_valence_edge_in_hse06_ev": 1.5, "below_conduction_edge_in_hse06_ev": 2.81, "above_valence_edge_in_r2scan_ev": 0.96}, {"charges": "0/−1", "above_valence_edge_in_hse06_ev": 3.92, "below_conduction_edge_in_hse06_ev": 0.39, "above_valence_edge_in_r2scan_ev": 3.22, "notes_on_hse06": ["Here a carrier lies mainly on the film's atoms beyond the defect's first neighbours at charge −1, in a trap that the film has anyway or that the defect made."]}, {"charges": "+2/0", "above_valence_edge_in_hse06_ev": 1.9, "below_conduction_edge_in_hse06_ev": 2.4, "above_valence_edge_in_r2scan_ev": 1.23}], "vertical_levels": [{"from_charge": "+1", "to_charge": "+2", "above_valence_edge_in_hse06_ev": -0.16, "below_conduction_edge_in_hse06_ev": 4.46, "notes_on_hse06": ["Here it lies within the valence band."]}, {"from_charge": "+1", "to_charge": "0", "above_valence_edge_in_hse06_ev": 2.83, "below_conduction_edge_in_hse06_ev": 1.47}, {"from_charge": "0", "to_charge": "+1", "above_valence_edge_in_hse06_ev": 0.37, "below_conduction_edge_in_hse06_ev": 3.94}], "u_by_charge_in_hse06_ev": {"+1": -0.81}, "states_in_hse06": [{"charge": "+2", "unpaired_electrons": 0, "carriers": "on or beside the defect", "lowest_of_the_charges_tried_at_fermi_levels": "below 1.90 eV", "formation_energy_in_r2scan_ev": 2.29, "correction_included_in_hse06_ev": 0.57, "bonds_of_the_added_S": "N at 1.76, Si at 2.19, Hf at 2.49 Å", "new_bonds_between_anions": ["N26–S110 at 1.76 Å"], "unpaired_electrons_tried_in_either_method": [0, 2], "starts": {"HSE06": 1, "r²SCAN": 11}, "largest_force_ev_per_angstrom": 0.032, "relaxed_positions_of_atoms_that_moved_over_0.15_angstrom": {"Hf2": [6.4, 10.67, 3.9], "Hf5": [1.94, 8.12, 10.29], "Hf6": [5.3, 7.31, 6.87], "Hf8": [0.36, 6.13, 8.08], "Hf10": [8.46, 6.09, 7.08], "Hf11": [3.61, 10.17, 5.65], "Hf13": [9.45, 8.43, 8.95], "Hf16": [5.01, 10.21, 8.48], "Hf17": [9.28, 3.23, 8.33], "Hf19": [6.34, 7.64, 9.88], "N25": [6.63, 5.86, 5.83], "N26": [6.1, 7.21, 0.5], "N27": [3.23, 7.69, 2.83], "N29": [8.19, 8.79, 10.69], "N30": [10.0, 4.56, 6.93], "N31": [0.35, 5.07, 9.88], "N32": [5.73, 9.79, 10.46], "N33": [5.79, 3.38, 7.05], "N37": [6.48, 3.11, 1.08], "O41": [4.2, 7.91, 5.27], "O43": [4.75, 4.84, 0.55], "O45": [6.19, 0.97, 8.26], "O48": [4.17, 5.35, 6.3], "O54": [5.85, 0.96, 5.57], "O56": [9.11, 3.84, 10.26], "O57": [1.82, 7.39, 8.54], "O60": [8.23, -0.18, 5.0], "O62": [3.74, 8.48, 0.11], "O65": [6.81, 1.16, 2.69], "O66": [9.52, 6.25, 9.17], "O70": [9.94, 6.07, 0.34], "O71": [11.04, 8.23, 10.39], "O75": [1.56, 5.12, 6.72], "O76": [4.79, 8.13, 8.68], "O77": [5.6, 5.89, 8.51], "O78": [8.12, 1.84, 6.89], "O79": [5.42, 9.43, 6.67], "O81": [7.54, 7.71, 8.13], "O83": [6.9, 9.75, 1.39], "O86": [7.64, 4.5, 8.32], "O89": [4.22, 0.08, 1.0], "Si91": [5.56, 4.49, 5.78], "Si92": [6.03, 4.31, 8.49], "Si94": [5.92, 4.04, 11.35], "Si98": [1.48, 4.95, 11.14], "Si100": [9.95, 5.2, 10.4], "Si101": [3.0, 4.47, 7.06], "Si103": [7.27, 10.17, -0.18], "Si104": [4.21, 9.98, -0.28], "Si109": [6.39, 1.77, 6.88], "S110": [7.13, 5.87, 11.45]}}, {"charge": "+1", "unpaired_electrons": 1, "carriers": "on or beside the defect", "formation_energy_in_r2scan_ev": 3.8, "correction_included_in_hse06_ev": 0.16, "bonds_of_the_added_S": "Si at 2.09, Hf at 2.47 Å", "atoms_with_most_spin": [{"atom": "N26", "spin": 0.49, "from_the_added_atom_angstrom": 2.5, "bonds": "Si at 1.70, Hf at 2.11, Hf at 2.22 Å"}, {"atom": "S110", "spin": 0.38}], "unpaired_electrons_tried_in_either_method": [1], "starts": {"HSE06": 1, "r²SCAN": 16}, "largest_force_ev_per_angstrom": 0.021, "relaxed_positions_of_atoms_that_moved_over_0.15_angstrom": {"Hf6": [5.36, 7.3, 6.95], "Hf8": [0.38, 6.15, 8.09], "Hf10": [8.46, 6.05, 7.09], "Hf17": [9.29, 3.17, 8.28], "Hf19": [6.31, 7.58, 10.03], "N25": [6.65, 5.83, 5.83], "N30": [10.01, 4.54, 6.92], "N31": [0.38, 5.12, 9.89], "N33": [5.78, 3.33, 7.04], "N37": [6.45, 3.11, 1.05], "N39": [2.29, 6.43, 11.33], "O45": [6.18, 0.94, 8.27], "O48": [4.18, 5.34, 6.29], "O49": [3.13, 4.5, 8.66], "O54": [5.81, 0.87, 5.58], "O56": [9.27, 3.73, 10.2], "O60": [8.22, -0.21, 4.95], "O62": [3.53, 8.62, 0.25], "O65": [6.8, 1.21, 2.71], "O66": [9.53, 6.22, 9.16], "O67": [0.76, 4.64, 1.06], "O70": [9.97, 6.05, 0.34], "O75": [1.56, 5.13, 6.72], "O76": [4.8, 8.09, 8.77], "O77": [5.58, 5.83, 8.49], "O78": [8.1, 1.78, 6.86], "O81": [7.51, 7.65, 8.13], "O86": [7.65, 4.42, 8.3], "Si92": [6.03, 4.26, 8.49], "Si94": [5.92, 4.04, 11.3], "Si98": [1.51, 4.98, 11.14], "Si100": [9.96, 5.17, 10.39], "Si109": [6.36, 1.71, 6.87], "S110": [7.31, 5.59, 11.1]}}, {"charge": "0", "unpaired_electrons": 0, "lowest_of_the_charges_tried_at_fermi_levels": "above 1.90 eV and below 3.92 eV", "formation_energy_in_r2scan_ev": 4.75, "bonds_of_the_added_S": "Si at 2.06, Hf at 2.47, Si at 2.55 Å", "unpaired_electrons_tried_in_either_method": [0], "starts": {"HSE06": 1, "r²SCAN": 9}, "largest_force_ev_per_angstrom": 0.034, "relaxed_positions_of_atoms_that_moved_over_0.15_angstrom": {"Hf8": [0.38, 6.15, 8.09], "Hf10": [8.46, 6.01, 7.05], "Hf17": [9.32, 3.13, 8.21], "Hf19": [6.28, 7.55, 10.2], "N25": [6.66, 5.79, 5.8], "N30": [10.04, 4.52, 6.88], "N31": [0.36, 5.16, 9.9], "N37": [6.45, 3.12, 1.03], "O47": [10.64, 1.75, 8.53], "O48": [4.18, 5.31, 6.26], "O49": [3.11, 4.5, 8.65], "O50": [9.2, 2.22, 4.67], "O53": [3.12, 2.94, 6.64], "O56": [9.37, 3.63, 10.12], "O60": [8.2, -0.24, 4.9], "O65": [6.79, 1.24, 2.7], "O66": [9.53, 6.19, 9.1], "O67": [0.77, 4.65, 1.05], "O70": [9.97, 6.03, 0.32], "O73": [0.71, 2.41, 5.81], "O75": [1.58, 5.14, 6.7], "O76": [4.84, 8.07, 8.84], "O77": [5.57, 5.77, 8.43], "O78": [8.09, 1.72, 6.83], "O81": [7.49, 7.62, 8.05], "O85": [2.91, 1.91, 9.32], "O86": [7.67, 4.35, 8.2], "O87": [1.16, 0.03, 8.26], "Si92": [6.04, 4.22, 8.47], "Si98": [1.5, 4.99, 11.13], "Si100": [9.9, 5.14, 10.37], "S110": [7.42, 5.47, 10.87]}}, {"charge": "−1", "unpaired_electrons": 1, "carriers": "some trapped elsewhere in the film", "lowest_of_the_charges_tried_at_fermi_levels": "above 3.92 eV", "formation_energy_in_r2scan_ev": 7.98, "correction_included_in_hse06_ev": 0.09, "bonds_of_the_added_S": "Si at 2.06, Hf at 2.46, Si at 2.61 Å", "atoms_with_most_spin": [{"atom": "Hf13", "spin": 0.33, "from_the_added_atom_angstrom": 3.8, "bonds": "O at 1.92, O at 2.16, O at 2.21, O at 2.22, N at 2.24, N at 2.39 Å"}, {"atom": "Hf1", "spin": 0.32, "from_the_added_atom_angstrom": 3.7, "bonds": "O at 2.04, O at 2.13, O at 2.16, O at 2.21, O at 2.23, N at 2.26 Å"}], "other_minima": [{"uncorrected_energy_over_this_in_hse06_ev": 0.13, "unpaired_electrons": 1}], "unpaired_electrons_tried_in_either_method": [1], "starts": {"HSE06": 4, "r²SCAN": 17}, "largest_force_ev_per_angstrom": 0.033, "relaxed_positions_of_atoms_that_moved_over_0.15_angstrom": {"Hf1": [9.83, 8.2, 0.54], "Hf5": [1.92, 8.13, 10.26], "Hf8": [0.4, 6.14, 8.07], "Hf10": [8.49, 6.02, 7.03], "Hf13": [9.34, 8.3, 9.04], "Hf17": [9.31, 3.12, 8.19], "Hf19": [6.3, 7.62, 10.23], "N30": [10.05, 4.49, 6.86], "N31": [0.41, 5.14, 9.89], "N39": [2.36, 6.43, 11.29], "O45": [6.19, 0.92, 8.27], "O47": [10.61, 1.73, 8.51], "O48": [4.17, 5.28, 6.21], "O49": [3.12, 4.47, 8.63], "O50": [9.22, 2.21, 4.67], "O53": [3.11, 2.9, 6.64], "O56": [9.38, 3.62, 10.1], "O57": [1.87, 7.39, 8.47], "O60": [8.2, -0.24, 4.88], "O64": [9.0, 2.29, 1.92], "O65": [6.77, 1.28, 2.71], "O66": [9.57, 6.15, 9.07], "O67": [0.8, 4.65, 1.04], "O70": [9.97, 5.99, 0.3], "O71": [11.11, 8.21, 10.37], "O73": [0.7, 2.37, 5.77], "O75": [1.58, 5.1, 6.69], "O76": [4.87, 8.08, 8.86], "O77": [5.53, 5.74, 8.38], "O78": [8.09, 1.71, 6.82], "O81": [7.48, 7.57, 8.06], "O85": [2.93, 1.9, 9.32], "O86": [7.66, 4.35, 8.19], "O87": [1.18, 0.05, 8.21], "Si92": [6.04, 4.21, 8.45], "Si98": [1.54, 4.99, 11.12], "Si100": [9.95, 5.11, 10.34], "S110": [7.41, 5.5, 10.82]}}]}